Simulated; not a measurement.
{"formula": "Bi2Se3", "space_group": "Pnma", "property": "point defect", "of": {"defect": "Bi vacancy", "site": ["Bi", "4c", 0.0147, 0.25, 0.171]}, "method": {"name": "HSE06 supercell at one k-point, with the atoms held where r²SCAN+rVV10 left them after a search in PBEsol, and corrected for its size", "program": "VASP 6.6.1, with our DFT code for the band gap and the permittivities, and pydefect 0.10.1 for the correction", "known_error": "This sort of defect wasn't checked systematically, but donors' levels deeper than 0.1 eV were 0.3 eV from measured ones on average, and anion vacancies' 0.5 eV."}, "notes": ["Charges from +3 to −3 were calculated, in a supercell of 60 atoms whose images lie 11.5 Å apart. There, at one mean-value k-point, away from Γ, VASP relaxed 45 defect structures with PBEsol, and then, with r²SCAN+rVV10, the best at each charge that the defect held. A relaxation stops, often at its first step in the second functional, once it is predicted to gain under 4 meV more in the first or 8 meV in the second, and that gain is counted. One that runs out of steps may have up to 50 meV left. The size correction (after Kumagai and Oba) uses a static permittivity of 19 to 109 by axis. Of two sites it is on the one that is lowest at a charge of −3, by 0.29 eV in PBEsol. Its other charges were started only there, and on another site its levels may differ.", "At a charge of −1 or above, the vacancy's holes can bond the anions around it in many ways. So further starting structures brought those anions together, or moved one towards the empty site. The most promising new structures, if any, were also relaxed in r²SCAN+rVV10, and count where it finds them clearly lower. A still lower one isn't ruled out.", "Only the nearest neighbours are listed, so longer bonds may be left out.", "The remaining notes are on the crystal's structure and ground state.", "A real form can lie above another if it is made at high pressure or temperature. DFT can also misrank two forms, as r²SCAN puts rutile above anatase, and hcp Co above bcc.", "Without spin–orbit coupling, the gap in r²SCAN+rVV10 of a compound of Pb, Bi or Po can be far wider than the real one, as it is in PbTe and Bi₂Te₃.", "With spin–orbit coupling a gap in r²SCAN+rVV10 is usually too narrow, so it needn't be nearer the real one than the gap without."], "caution": "The crystal's structure or ground state is in some doubt; see the notes after the results.", "structure": {"cell": {"a": 11.963, "b": 4.121, "c": 11.541}, "sites": [["Bi", "4c", 0.0147, 0.25, 0.171], ["Bi", "4c", 0.3449, 0.25, 0.9614], ["Se", "4c", 0.0534, 0.25, 0.633], ["Se", "4c", 0.2161, 0.25, 0.3027], ["Se", "4c", 0.3745, 0.25, 0.5531]], "relaxed_in": "r²SCAN+rVV10", "starting_structure": "a measured one from the Crystallography Open Database"}, "values": {"host_band_gap_eV": 1.53, "stable_charges": [3, 1, -3], "transition_levels": [{"charges": "+3/+1", "above_valence_band_eV": 0.47, "below_conduction_band_eV": 1.06}, {"charges": "+1/-3", "above_valence_band_eV": 0.85, "below_conduction_band_eV": 0.68}]}, "ground_state": {"method": "r²SCAN+rVV10", "program": "our DFT code", "energy_above_hull_meV_per_atom": 11, "magnetic_order": "none"}, "notes_on_the_results": {"notes": ["VASP then ran HSE06 on seven of the defect's structures and on the perfect cell, with the atoms held. Those are the states that were stable in r²SCAN or might become so, and the hybrid hasn't tested any other charge. The valence-band top is the perfect cell's highest level, moved by r²SCAN's step from its k-point to the true top, and the gap of 1.5 eV is HSE06's by our DFT code. These values leave out spin–orbit coupling, which narrows the ground state's gap by 0.48 eV.", "A hybrid can put a charge's structures and spins in another order than r²SCAN+rVV10 does, and tends to favour bonds between anions. So any other one that r²SCAN+rVV10 had relaxed was to be repeated too, if by r²SCAN+rVV10's differences of energy it would come within 0.2 eV of being stable in HSE06, or within 0.8 eV where it has more such bonds than r²SCAN+rVV10's choice. That added one run, at a charge of 0. For the charge of 0, a state with one more such bond lies 0.07 eV below the first one that HSE06 ran, and takes its place. r²SCAN+rVV10 had put it 0.06 eV above its own choice.", "As the Fermi level rises through the gap, the defect's charge goes from +3 to +1, then −3. (+3/+1) lies 0.47 eV above the valence-band top and 1.06 eV below the conduction-band bottom. It takes more than one electron at once (negative U), and there the charge +2 lies 0.29 eV higher. (+1/−3) lies 0.85 eV above the valence-band top and 0.68 eV below the conduction-band bottom. It takes more than one electron at once (negative U), and there the charge 0 lies 0.58 eV higher, −1 lies 0.24 eV higher and −2 lies 0.64 eV higher.", "Counting from the valence-band top, the study from r²SCAN+rVV10's energies, in the same gap, has (+3/+1) at 0.41 eV; (+1/−3) at 0.75 eV.", "At a charge of −3, its 6 nearest Se (at first 2.80 to 3.17 Å away) move by up to 0.3 Å outwards and 0.3 Å inwards. At a charge of +1, one Se atom nearby moves 2.4 Å, into the empty site, and then has 2 Se at 2.37 to 2.47 Å. At a charge of +3, one Se atom nearby moves 2.6 Å, into the empty site, and then has 2 Se at 2.36 to 2.44 Å, while one other Se atom moves 1.6 Å, and 4 atoms have between them formed 3 Se–Se bonds of 2.36 to 2.44 Å.", "The remaining notes are on the crystal's structure and ground state.", "The crystal lies 11 meV per atom above another structure of this formula, a measured one (COD 9011965) in space group R-3m.", "The ground state's band edges weren't searched for again with spin–orbit coupling, so its gap with that may be too wide."]}, "run_times": {"this_property": ["Our DFT code, r²SCAN single point (20 atoms, 20 k-points): 21 s on 4 vCPUs (AMD EPYC).", "Our DFT code, r²SCAN single point (20 atoms, 84 k-points): 16 s on 16 vCPUs (AMD EPYC).", "Our DFT code, r²SCAN single point with band energies, 4 runs (20 atoms, 20 k-points): from 13 s (bands at 22 k-points) to 20 s (bands at 55 k-points) on 16 vCPUs (AMD EPYC), summing to 68 s.", "Our DFT code, r²SCAN single point with band energies (20 atoms, 32 k-points, bands at 4 k-points): 22 s on 4 vCPUs (AMD EPYC).", "Our DFT code, HSE06 single point with band energies (20 atoms, 32 k-points, bands at 5 k-points): 4.8 min on 32 vCPUs (AMD EPYC).", "Our DFT code, r²SCAN DFPT Γ-point phonons, permittivity and Born charges with their ground state (20 atoms, 40 k-points, further k-points of its own for the field's response): 4.8 min on 16 vCPUs (AMD EPYC).", "pydefect, finite-size charge corrections, 54 runs: 2 to 4 s each on 4 vCPUs (AMD EPYC), summing to 2.5 min.", "Its runs, timed or not, include those on the perfect crystal, and the semilocal search for the defect's structures."]}}